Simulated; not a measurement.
{"property": "XPS core-level shifts at a defect", "host": "SiGe, ordered as zinc blende (the real alloy is random)", "formula": "SiGe", "space_group": "F-43m", "defect": "P on a site of Si", "symbol": "P_Si(+1)", "charge": 1, "series": ["Core-level shifts of P in SiGe, ordered as zinc blende (the real alloy is random)", "Core-level shifts of the host's atoms around a guest on a site of Si in SiGe, ordered as zinc blende (the real alloy is random)"], "method": "Every value is calculated by DFT, and not measured, in the plane-wave PAW program VASP 6.6.1. The cell has 216 sites, on a lattice from r²SCAN in our DFT code, with one mean-value k-point, a cutoff of 410 eV, a finer grid for the density than usual and the PAW files Ge_GW, P_GW and Si_GW. The Ge that gets a hole has Ge_d_GW instead, whose d shell is in the valence, both with the hole and without, but not in the relaxation or the table of atoms. The start is the lowest state of this charge in an earlier search of many sites, shapes and spins, in r²SCAN and HSE06. Its relaxation is in the meta-GGA r²SCAN, as a closed shell. That state's bonds, charges and core levels are used to choose at most three atoms, within 5.5 Å of the defect. On that structure, r²SCAN, the screened hybrid HSE06 and the GGA PBEsol give each one's binding energy as the difference of two total energies (ΔSCF), without and with a whole core hole. Its electron leaves the cell, the valence electrons relax, and the atoms and the other core electrons are held. The hole has no spin, and there is no spin–orbit coupling. Such an energy holds a constant of the PAW file, so only its shift is given, from a reference in the same supercell. Our own code aligns each cell with the perfect one by its far atoms' core levels, and takes out the potential of a charged defect's images, as Kumagai and Oba's point charges (Phys. Rev. B 89, 195205) in the crystal's calculated static permittivity. Bader charges are from critic2, with the smooth valence density summed in the whole density's basins, so they can differ from all-electron ones. The warm-ups start from neutral atoms' density, which in a charged cell draws a harmless warning from VASP's mixer (BRMIX).", "definitions": "A positive shift is to a higher binding energy. It's that between two peaks of one sample, with one Fermi level, in the limit of few defects. A defect that moves the Fermi level also moves all the peaks together, which isn't counted. A charged defect's own potential is counted, with no screening by free carriers or by a nearby defect of the other sign. The initial-state part is from the Kohn–Sham core level in the ground state, and the screening part is the rest, which is negative where the electrons screen the hole better than at the reference. The final state is the one that an SCF with a closed shell reached, and there are no satellites, widths or intensities. Few atoms lie beside a dilute defect, so a shift doesn't show that its peak could be seen. A small v is a vacancy.", "lab_check": "This method missed its lab check, whose mark was a mean miss of 25%. On 36 shifts of a host's atom with one or two known bonds changed, r²SCAN's mean miss was 0.63 eV, or 56% of the measured shifts' mean size (59% in HSE06 and 52% in PBEsol). Of the 34 that were measured at 0.3 eV or more, it gave 33 the right sign and 1 almost no shift, but it gave the smaller shift of Si–H in silicon the wrong sign. All are lines of O, C, Si, Ge or As, so no metal's line was checked, and none was measured at a lone defect in a bulk crystal. They are of the same bond at a surface, at an interface or in a film, where its strain, screening and charge differ. Our shift was too large in 13 of the 14 where our defect was charged (mostly O–H), and too small in 15 of the 22 where it was neutral. On 6 shifts between two forms of a guest, mostly in heavily doped or implanted samples, r²SCAN's mean miss was 2.55 eV (89%), with every sign right. Most of that miss is from two shifts in SiO₂ between forms of opposite charge, which it made about 2.5 times too large.", "known_error": "In our tests in r²SCAN, a cell about twice as large moved 35 shifts at 16 charged defects by a mean 0.02 eV (1.5% of their mean size) and at most 0.08, and 12 shifts at 6 neutral ones by a mean 0.04 eV (6%) and at most 0.15, at a deep defect in silicon. A cutoff of 600 eV with harder PAW files for the light elements moved 20 shifts by a mean 0.01 eV (0.7%). Like atoms' core levels in the perfect cells differ by up to 0.04 eV, and mostly by under 0.01, so a shift of under 0.1 eV means little. Searching 61 defects again, with three times the random moves, found a lower state at 7 of their 183 stable charges (4%).", "notes": ["In the search for starts, the same atoms had a lower state as another defect, so this one is metastable.", "With one k-point, atoms that should be alike beside a deep defect in silicon can differ in their places and shifts, and the most shifted of them is the one given. This host's narrow gap probably gives it the same error.", "In our tests on a few gas molecules, the frozen core of this PAW file for P made P 2p shifts about 8% larger than all-electron ΔSCF's in PySCF.", "In our tests on a few gas molecules, the frozen core of this PAW file for Si made Si 2p shifts about 10% larger than all-electron ΔSCF's in PySCF with bonds to F or Cl, and about 20% with bonds to O."], "lines": [{"line": "P 2p", "atom": "P1", "which": "the defect's own P", "neighbours_in_r²SCAN": "4 Ge at 2.41 Å", "against": "the line of P_Ge(+1) in the same crystal", "shift_eV": {"r²SCAN": -0.27, "HSE06": -0.28, "PBEsol": -0.24}, "agreement_between_methods": "The three methods agree on the sign. They span 0.04 eV, or 15% of their mean size.", "parts_in_r²SCAN_eV": {"initial_state": -0.09, "screening": -0.18}, "alignment_and_images_included_in_r²SCAN_eV": -0.01, "reference_sites_in_r²SCAN": [{"neighbours": "4 Si at 2.36 Å"}]}, {"line": "Ge 2p", "atom": "Ge3", "which": "the Ge whose bonds the defect changes most, or one of several such, which is on or near a site of its own, 2.4 Å from the nearest part of the defect", "neighbours_in_r²SCAN": "1 P at 2.41 Å and 3 Si at 2.41 Å", "against": "the line of Ge in the perfect crystal", "shift_eV": {"r²SCAN": 0.69, "HSE06": 0.72, "PBEsol": 0.63}, "agreement_between_methods": "The three methods agree on the sign. They span 0.09 eV, or 13% of their mean size.", "parts_in_r²SCAN_eV": {"initial_state": 0.67, "screening": 0.02}, "alignment_and_images_included_in_r²SCAN_eV": 0.18, "reference_sites_in_r²SCAN": [{"neighbours": "4 Si at 2.40 Å", "Bader_charge_e": -0.35}]}, {"line": "Si 2p", "atom": "Si7", "which": "of the Si at and around the defect, the one with the largest initial-state shift, which is on or near a site of its own, 3.9 Å from the nearest part of the defect", "neighbours_in_r²SCAN": "4 Ge at 2.40 to 2.41 Å", "against": "the line of Si in the perfect crystal", "shift_eV": {"r²SCAN": 0.29, "HSE06": 0.29, "PBEsol": 0.27}, "agreement_between_methods": "The three methods agree on the sign. They span 0.02 eV, or 7% of their mean size.", "parts_in_r²SCAN_eV": {"initial_state": 0.29, "screening": 0.0}, "alignment_and_images_included_in_r²SCAN_eV": 0.18, "reference_sites_in_r²SCAN": [{"neighbours": "4 Ge at 2.40 Å", "Bader_charge_e": 0.35}]}], "structure_in_r²SCAN": {"shape": "One P lies on a 4-fold site of Si, with 4 Ge at 2.41 Å.", "largest_force_eV_per_Å": 0.02, "triplet_above_the_closed_shell_at_this_structure_and_k_point_eV": 1.07, "references": {"P_Ge(+1)": "One P lies on a 4-fold site of Ge, with 4 Si at 2.36 Å."}, "primitive_cell_Å": ["2.7734 -2.7734 0.0000", "-2.7734 0.0000 -2.7734", "2.7734 2.7734 0.0000"], "supercell_matrix": [[3, 6, 3], [3, 0, 3], [3, 0, -3]], "nearest_image_Å": 16.6}, "run_times": ["r²SCAN relaxation in VASP, with core levels and a triplet's single point, 2 runs (216 atoms): 1,202 to 1,611 s each on 16 vCPUs (AMD EPYC).", "r²SCAN relaxation of the perfect cell in VASP, with core levels (216 atoms): 697 s on 16 vCPUs (AMD EPYC).", "r²SCAN single point in VASP, and its Bader charges in critic2, 3 runs (216 atoms): 804 to 1,221 s each on 16 vCPUs (AMD EPYC).", "r²SCAN single points without a core hole and with each, in VASP, from a semilocal warm-up, 5 runs (216 atoms): 872 to 3,348 s each on 16 vCPUs (AMD EPYC, Intel Xeon).", "HSE06 single point without a core hole, in VASP, from a semilocal warm-up, 5 runs (216 atoms): 1,339 to 2,437 s each on 16 vCPUs (AMD EPYC, Intel Xeon).", "HSE06 single point with a core hole, in VASP, from a semilocal warm-up, 6 runs (216 atoms): 1,538 to 2,139 s each on 16 vCPUs (AMD EPYC, Intel Xeon).", "PBEsol single points without a core hole and with each, in VASP, from a semilocal warm-up, 5 runs (216 atoms): 280 to 987 s each on 16 vCPUs (AMD EPYC, Intel Xeon).", "PBEsol single point without a core hole, in VASP, from a semilocal warm-up (216 atoms): 227 s on 16 vCPUs (Intel Xeon)."]}